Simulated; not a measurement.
{"formula": "Sr2CeTaO6", "space_group": "P2_1/c", "property": "electric field gradients and quadrupole couplings", "method": {"name": "r²SCAN+U (U = 1 eV on Ce)", "program": "dft", "known_error": "In our tests on 74 crystals, none a known magnet or with a U, 83 quadrupole couplings lay typically 10% from the measured ones, but small ones can be far off, and in four salts with nearly degenerate d orbitals Fe's Mössbauer splittings were mostly 1.6 to 3 times too large."}, "notes": ["The gradients are for atoms at rest. Vzz is the tensor's principal value of largest size. A coupling is the size of eQVzz/h, for the isotope's tabulated quadrupole moment Q (Stone, IAEA, INDC(NDS)-0833, 2021). A site's number counts its element's sites in the structure's order.", "Spin–orbit coupling is left out, which can move the gradients at and beside Ce and Ta. In our tests it moved some heavy elements' by next to nothing, and Bi's in Bi₂Se₃ by over half.", "The gradients are those of the magnetic state, whose order, uneven filling of the orbitals or slight distortion can give a site a gradient or an asymmetry that the structure's symmetry forbids. Where it makes a site's atoms differ, the largest is given. An NQR line leaves out the hyperfine field of that order, which would split it.", "The remaining notes are on the crystal's structure and ground state.", "In our tests on UO₂, CeO₂ and CeF₃, the gap in r²SCAN+U was about 1 to 3 eV too narrow (against the measured gaps in Chen and Kaltsoyannis, J. Phys. Chem. C 126, 11426, 2022; Lukens et al., Chemical Science, 2023; and Itoh et al., Journal of Luminescence, 2009).", "r²SCAN+U can choose the wrong magnetic order, or give one to a crystal that really has none."], "caution": "Some of these results are doubtful; see the notes after them.", "structure": {"cell": {"a": 5.877, "b": 6.034, "c": 10.221, "beta": 124.8}, "sites": [["Sr", "4e", 0.2604, 0.0452, 0.7482], ["Ce", "2a", 0, 0, 0], ["Ta", "2d", 0.5, 0, 0.5], ["O", "4e", 0.1766, 0.0375, 0.2731], ["O", "4e", 0.2732, 0.6852, 0.047], ["O", "4e", 0.3764, 0.2278, 0.0568]], "relaxed_in": "r²SCAN+U (U = 1 eV on Ce)", "starting_structure": "a calculated one from the Alexandria database"}, "values": {"sites": {"Sr": {"Vzz_1e21_V_per_m2": -5.25, "asymmetry": 0.22, "isotope": "87Sr", "quadrupole_coupling_size_MHz": 38.7, "highest_NQR_line_MHz": 6.43}, "Ce": {"Vzz_1e21_V_per_m2": null}, "Ta": {"Vzz_1e21_V_per_m2": 4.88, "asymmetry": 0.72, "isotope": "181Ta", "quadrupole_coupling_size_MHz": 374, "highest_NQR_line_MHz": 75.7}, "O1": {"Vzz_1e21_V_per_m2": -0.81, "asymmetry": 0.06, "Vzz_axis": "at 59° to its shortest bond (to Ta)", "isotope": "17O", "quadrupole_coupling_size_MHz": 0.504, "highest_NQR_line_MHz": 0.151}, "O2": {"Vzz_1e21_V_per_m2": 1.31, "asymmetry": 0.76, "Vzz_axis": "at 85° to its shortest bond (to Ta)", "isotope": "17O", "quadrupole_coupling_size_MHz": 0.813, "highest_NQR_line_MHz": 0.224}, "O3": {"Vzz_1e21_V_per_m2": -1.25, "asymmetry": 0.88, "Vzz_axis": "at 73° to its shortest bond (to Ta)", "isotope": "17O", "quadrupole_coupling_size_MHz": 0.776, "highest_NQR_line_MHz": 0.209}}}, "ground_state": {"method": "r²SCAN+U", "program": "dft", "energy_above_hull_meV_per_atom": 0, "magnetic_order": "ferromagnetic", "kind_of_order_is_decided_in_this_method": false}, "notes_on_the_results": {"notes": ["In 10²¹ V/m², Vzz comes out as +4.84 (asymmetry 0.57) at Ce. That isn't given as a value, since the f shell may be partly filled, and this calculation can't be relied on for which of its orbitals are filled.", "By Löwdin's projections, O1's p orbital along the axis of Vzz holds 1.66 electrons, and the two across it 1.66 each on average; O2's p orbital along the axis of Vzz holds 1.66 electrons, and the two across it 1.66 each on average; O3's p orbital along the axis of Vzz holds 1.67 electrons, and the two across it 1.65 each on average. These counts move charge from anions to cations, so they compare only between sites with like neighbours, and to about 0.03 electron. In our tests an imbalance of under 0.2 electron followed the gradient poorly.", "Where the asymmetry is near 1, Vzz's sign and axis say little.", "The remaining notes are on the crystal's structure and ground state.", "The magnetic order is undecided, since the lowest states are too close to rank with confidence.", "The gap depends on the order: in r²SCAN+U and on the same k-points, another state, with opposed spins and no net moment, has a gap that is 0.05 eV wider.", "The electrons with a U may settle in several states, and this is the lowest that a search found in this cell."]}, "run_times": {"this_property": ["r²SCAN+U single point with electric field gradients (20 atoms, 144 k-points, spin-polarised): 72 s on 16 vCPUs (Intel Xeon).", "r²SCAN+U single point (20 atoms, 144 k-points, spin-polarised): 44 s on 16 vCPUs (Intel Xeon).", "Together these used 31 vCPU-minutes."]}}